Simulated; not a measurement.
{"formula": "Ca4Sb2O", "space_group": "I4/mmm", "property": "vacancy", "of": {"defect": "O vacancy", "charge": 0}, "method": {"name": "r²SCAN+rVV10 supercell, relaxed in a fixed cell", "program": "dft", "known_error": "In 25 pure metals the vacancy's energy was 0.3 eV from the measured one on average and up to 1.1 eV off, and O's in twelve oxides 0.8 eV and up to 1.9; no alloy or metallic compound was checked, and of magnetic compounds only two oxides, whose O vacancies were 0.3 and 0.9 eV too high."}, "notes": ["It is in a supercell of 63 atoms that repeats every 12.8 Å.", "In the compound the chemical potential of O is at most its element's, and wherever it is lower, the vacancy costs less by as much.", "Only the neutral defect was calculated, though in a crystal with a gap a charged one may cost less.", "The values leave out spin–orbit coupling.", "The remaining notes are on the crystal's structure and ground state.", "The gap in r²SCAN+rVV10 is typically 20 to 30% too narrow, by our tests.", "With spin–orbit coupling a gap in r²SCAN+rVV10 is usually too narrow, so it needn't be nearer the real one than the gap without."], "structure": {"cell": {"a": 4.668, "c": 16.212}, "sites": [["Ca", "4c", 0, 0.5, 0], ["Ca", "4e", 0, 0, 0.1651], ["Sb", "4e", 0, 0, 0.3607], ["O", "2a", 0, 0, 0]], "relaxed_in": "r²SCAN+rVV10", "starting_structure": "a measured one from the Crystallography Open Database"}, "values": {"formation_energy_with_its_atom_put_in_its_element_eV": 6.79, "the_same_with_no_atom_moved_eV": 6.98, "element_as": "O₂ molecules", "change_of_net_moment_muB": 0.0}, "ground_state": {"method": "r²SCAN+rVV10", "program": "dft", "energy_above_hull_meV_per_atom": 0, "magnetic_order": "none"}, "notes_on_the_results": {"notes": ["Relaxing moves the nearest atoms: 6 Ca by 0.09 Å outwards on average.", "The crystal's gap in r²SCAN+rVV10 is 1.23 eV, and the vacancy leaves 2.0 electrons in it, about 0.8 eV above the valence band.", "A learned potential (PET-OMat) gave DFT its first guess, and found no other low minimum by pushing the atoms around this vacancy."]}, "run_times": {"this_property": ["The learned potential PET-OMat, relaxations of a supercell with a vacancy (62 atoms, 1 defect position): 22 s on 16 vCPUs (Intel Xeon).", "r²SCAN+rVV10 relaxation in a fixed cell, 2 runs (4 k-points, 4 steps): 23 s (63 atoms) and 25 s (62 atoms) on 16 vCPUs (AMD EPYC).", "r²SCAN+rVV10 single point, 3 runs (62 atoms): from 20 s (16 k-points) to 27 s (4 k-points, spin-polarised) on 16 vCPUs (AMD EPYC), summing to 73 s.", "r²SCAN+rVV10 single point, 2 runs: 9 s (7 atoms, 144 k-points) and 40 s (62 atoms, 4 k-points) on 4 vCPUs (AMD EPYC).", "Together these used 41 vCPU-minutes.", "Its runs, timed or not, include those on the perfect crystal, but not any shared ones behind its element's energy."]}}